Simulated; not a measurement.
{"formula": "Sc3Ni8Cu", "space_group": "R3m", "property": "magnetic ground state among collinear orders", "method": {"name": "r²SCAN", "program": "dft", "known_error": "On metals of V to Ni other than oxides and halides in our tests, it told rightly whether a magnet has a net moment or is an antiferromagnet in 82 of 96, made strong magnets' net moments 14% too large on average, and gave moments to 13 of 22 that have no magnetic order. Its competing phases and elements may have used any of our builds. Put on one zero, their energies agreed within 0.13 meV per atom in nine of ten, but about one magnetic run in fifty ended in another state."}, "values": {"magnetic_order": "none", "kind_of_order_is_decided_in_this_method": true, "net_moment_μB_per_formula_unit": 0.0}, "structure": {"cell": {"a": 4.77, "c": 23.455}, "sites": [["Sc", "3a", 0, 0, 0], ["Sc", "3a", 0, 0, 0.1302], ["Sc", "3a", 0, 0, 0.5164], ["Ni", "3a", 0, 0, 0.3189], ["Ni", "3a", 0, 0, 0.8189], ["Ni", "9b", 0.1675, 0.8325, 0.402], ["Ni", "9b", 0.1681, 0.8319, 0.9027], ["Cu", "3a", 0, 0, 0.6355]], "relaxed_in": "r²SCAN", "starting_structure": "a calculated one from the Alexandria database"}, "ground_state": {"method": "r²SCAN", "program": "dft", "energy_above_hull_meV_per_atom": 0}, "notes_on_the_results": {"notes": ["Weak moments appear on a coarse mesh of k-points, but not on the finest."]}}